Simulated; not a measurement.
{"title": "Dissociative adsorption, on bare β-Si₃N₄(0001): H₂O dissociates at a bond to H", "sort": "dissociative adsorption", "process": "Steps of this sort occur in chemical vapour and atomic layer deposition. These molecules and this surface are one of many combinations that were calculated for comparison, and need not be a working process.", "equation": "H₂O → OH* + H*", "notation": "A star marks what is bound to the surface.", "surface": "bare β-Si₃N₄(0001)", "molecules": ["H₂O, water"], "series": [{"series": "on several surfaces: H₂O dissociates at a bond to H", "what_changes": "the surface", "here": "bare β-Si₃N₄(0001)"}, {"series": "on bare β-Si₃N₄(0001): HY dissociates at a bond to H", "what_changes": "the molecule HY", "here": "H₂O"}], "method": {"slab": "The slab was cut from the bulk crystal, with five atomic planes. Its lowest layers are held at the bulk's places, and their cut bonds are capped with H. Its top was annealed with the learned potential PET-MAD-S 1.6, and r²SCAN+rVV10 then chose among several forms. The cell has r²SCAN+rVV10's own lattice constants. This is the cleaved face, whose threefold Si and twofold N atoms have states in the gap. The crystal's own narrow channels run straight through the slab, to its held back. For this record DFT relaxed all but the 60 held atoms of the slab's 123 (Si₄₅N₆₀H₁₈), in a periodic cell of 13.16 by 13.16 Å at 120° (1.50 nm²) that is 22.5 Å high. Any DFT that went into making the slab beforehand, as for its lattice constants, was done in our DFT code, another plane-wave PAW code.", "dft": "Plane-wave PAW DFT in VASP 6.6.1, with a cutoff of 500 eV, the Γ point alone, Gaussian smearing of 0.01 eV and a dipole correction. Each gas is one molecule in a box, at the same cutoff. The PAW datasets are VASP's H_GW, N_GW_new, O_GW_new and Si, whose projectors are applied in real space on slabs. Structures were converged on r²SCAN+rVV10's own forces, to 0.03 eV/Å unless a doubt says otherwise, by our optimiser, in which a learned potential only chooses the next point. Each energy is then a single point from a fresh start, with its total moment held at a whole number. Where a closed shell on a slab had orbitals that polarise easily, or a narrow gap, a start with opposed moments was tried too, and a triplet if that won, if the gap was narrow or, in r²SCAN+rVV10, if one atom had filled and empty levels close together. A molecule with a small gap was tried at other total moments. Other methods began from r²SCAN+rVV10's moments, and on a slab kept an open shell's total. The lowest state is given, and that search can miss a lower one. The values in HSE06-D3(BJ), rev-vdW-DF2 and RPBE are such single points on r²SCAN+rVV10's structures, and not those methods' own minima or saddles. RPBE has no dispersion term, so can put a state that dispersion binds, as it does a large adsorbed molecule, far too high. Short launches in RPBE start each run, seed its spins, and print the charges of r²SCAN+rVV10's orbitals, which they then hold still. Their energies and forces, of which VASP can warn, aren't used.", "search": "Paths were searched with the potential PET-MAD (PET-MAD-S 1.6, learned from r²SCAN without spin), with D3(BJ) added. From 6 choices of reacting atoms it relaxed 160 poses with the bonds half made, tried to climb from 25 of them to saddles, and drove the bonds from 20 other starts, and found 7 paths, repeats included. The choices were of these sorts: with the molecule's H brought to an N atom bonded to two Si, and its O to a Si atom bonded to three N, across the bond between those; with the molecule's H brought to an N atom bonded to two Si, and its O to a Si atom bonded to three N; with the molecule's H brought to an N atom bonded to three Si, and its O to a Si atom bonded to three N, across the bond between those; with the molecule's H brought to an N atom bonded to three Si, and its O to a Si atom bonded to three N. A second learned potential made 136 further searches for saddles and relaxed 200 poses of the adsorbed gas. 4 of the lowest paths were then tried in DFT. The record gives one that runs downhill from the gas if there is one, and otherwise the lowest, preferring those without side reactions. A lower path, or another reaction altogether, may exist. Any barrier between the gas and the path's start wasn't searched for in DFT."}, "known_errors": ["This sort of step missed our check against measurements. Against 2 measured activation energies of water's and methanol's sticking on Si(001), with zero-point terms added, r²SCAN+rVV10 was off by 0.45 eV on average (123% of their mean size), and too low in each. On the same structures the error was 0.27 eV (74%) in HSE06-D3(BJ), 0.33 eV (92%) in rev-vdW-DF2, 0.15 eV (40%) in RPBE. An apparent activation energy of sticking is only a rough measure of the saddle's energy from the gas. No precursor was checked. These checks, and any counts of repeated searches, are from calculations in our DFT code, another code. On our DFT code's structures for 81 cases, VASP's barriers and energies differed from that code's by a mean 0.016 eV in r²SCAN+rVV10 (1.4% of their mean size), by 0.009 eV or less in HSE06-D3(BJ) and RPBE (under 1%), and by 0.031 eV in rev-vdW-DF2 (3%). In the 38 quickest of 64 cases that were repeated whole, r²SCAN+rVV10's values differed by a median 0.013 eV (1%). But three of those searches ended with another path or site, and had values up to fourfold, or 1.5 eV, apart.", "In 97 random steps of this kind, searched with one potential, a second search with twice the tries found a path more than 0.1 eV lower, or one with no barrier, in 16, where barriers averaged 0.9 eV. Three slower ones hadn't ended, and neither search can find a mechanism that wasn't among its routes.", "In our DFT code, a finer k-mesh moved barriers and reaction energies by under 0.01 eV on average (under 1%), and by 0.17 eV at most.", "Energies are electronic ones, extrapolated to no smearing, with no zero-point, thermal or entropy terms and no spin–orbit coupling. They hold for this slab and coverage, and the slab's size wasn't varied for this case."], "doubts": ["Some of these results are doubtful; see the notes after them."], "reacting_bonds": {"site_and_mechanism": "with the molecule's H brought to an N atom bonded to two Si, and its O to a Si atom bonded to three N, across the bond between those", "bonds_to_form": ["H125–N101", "O124–Si89"], "bonds_to_break": ["H125–O124"], "bonds_free_to_break_or_stay": ["N101–Si89"]}, "outcome": "No saddle was found, and the barrier is unknown. The atoms were dragged into the product's bonding, and fell out of it when they were let go.", "values": [{"quantity": "barrier", "definition": "No saddle was found, in r²SCAN+rVV10. The other methods didn't test that.", "eV": null}, {"quantity": "reaction energy to the lowest product found", "definition": "The same equation's energy, to the lowest product of a separate search over sites and conformers, which a learned potential proposed and DFT relaxed. No path to that product was calculated. This case's series take this value. Its route or site, before it relaxed: with the molecule's H brought to an N atom bonded to two Si, and its O to a Si atom bonded to three N, across the bond between those. In it Si89 is bonded to O124, N101, N83 and N95; N101 is bonded to H125, Si65 and Si89; O124 is bonded to H126 and Si89; H125 is bonded to N101.", "eV": {"r²SCAN+rVV10": -4.17, "HSE06-D3(BJ)": -4.13, "rev-vdW-DF2": -3.85, "RPBE": -3.36}, "agreement": "The slab's 3 methods with dispersion agree on the sign, and span 0.32 eV, or 8% of r²SCAN+rVV10's value. RPBE, without dispersion, has the same sign as r²SCAN+rVV10."}], "notes": ["HSE06-D3(BJ)'s exact exchange is on VASP's coarser grid (PRECFOCK = Fast). "], "states": {"about": "All of these are r²SCAN+rVV10's, unless a key names another method. An atom's number is its place in the cell, and a bonded neighbour is any atom within about 1.3 times the sum of the covalent radii, which at a saddle can be a mere contact. Energies count from the surface before the step, with any arriving gas far away. Stiff vibrations are the harmonic ones above 1300 cm⁻¹, of the atoms around the reacting bonds alone. A slab's gap and edges are those of the whole thin slab at its k-points, surface states and underside included, so they aren't the material's own. Where a molecule has no bound empty level, its LUMO is a state of its box. The dipole is the whole cell's, and is positive where its positive end is on top. Bader's charges are from VASP's smooth valence density, in basins that critic2 found, and in tests lay up to 0.23 e from those of our DFT code (about 6% of Si's, and 10% of H's). ", "in_order": [{"state": "the surface before the step", "is": "a minimum", "lengths_Å": {"N101–Si89": 1.6}, "bonded_neighbours_Å": {"Si89": "N101 1.60, N83 1.70, N95 1.74", "N101": "Si89 1.60, Si65 1.68"}, "bader_charges_e": {"Si89": 2.91, "N101": -2.15}, "gap_eV": {"r²SCAN+rVV10": 2.87, "HSE06-D3(BJ)": 3.77}, "band_edges_from_the_vacuum_eV": {"r²SCAN+rVV10": {"highest_filled": -6.21, "lowest_empty": -3.34}, "HSE06-D3(BJ)": {"highest_filled": -6.76, "lowest_empty": -2.99}}, "dipole_e_Å": -1.15}, {"state": "the arriving gas", "is": "a molecule of H₂O", "lengths_Å": {"H125–O124": 0.96}, "stiff_vibrations_per_cm": [1629, 3778, 3882], "bonded_neighbours_Å": {"O124": "H125 0.96, H126 0.96", "H125": "O124 0.96"}, "bader_charges_e": {"O124": -1.25, "H125": 0.62}, "homo_lumo_gap_eV": {"r²SCAN+rVV10": 7.19, "HSE06-D3(BJ)": 7.95}}, {"state": "the path's start", "is": "a minimum", "energy_eV": -3.68, "lengths_Å": {"H125–N101": 1.03, "O124–Si89": 3.33, "H125–O124": 2.19, "N101–Si89": 1.67}, "stiff_vibrations_per_cm": [3358, 3442], "bonded_neighbours_Å": {"Si89": "N101 1.67, N83 1.67, N95 1.68", "N101": "H125 1.03, Si89 1.67, Si65 1.76", "O124": "H126 0.98, Si86 1.63", "H125": "N101 1.03"}, "bader_charges_e": {"Si89": 2.93, "N101": -2.0, "O124": -1.49, "H125": 0.52, "sum over the atoms from the gas": -0.3}, "gap_eV": {"r²SCAN+rVV10": 2.43, "HSE06-D3(BJ)": 3.3}, "dipole_e_Å": -1.16, "other_bonds_since_the_reactants": "Si86–O124 formed"}, {"state": "the path's end", "is": "no minimum, but the point to which the atoms were dragged", "energy_eV": -1.74, "lengths_Å": {"H125–N101": 1.01, "O124–Si89": 2.18, "H125–O124": 2.21, "N101–Si89": 1.7}, "other_bonds_since_the_reactants": "Si86–O124 formed"}]}, "structures": {"about": "Positions in Å of the reacting groups and the atoms that hold them, with the vacuum along +z. The slab is periodic in its plane, so two bonded atoms may be printed a cell apart. The minima and saddles are r²SCAN+rVV10's.", "the path's start": "Si65 5.10 9.14 11.57; N83 4.36 12.39 11.54; Si86 1.36 9.72 13.09; Si89 3.74 11.44 12.78; N95 2.14 11.39 13.26; N101 4.62 10.04 13.00; O124 2.13 8.97 14.32; H125 4.17 9.43 13.69; H126 2.13 8.00 14.22"}, "notes_on_the_results": {"doubts": ["The path's start is a minimum at -3.68 eV in r²SCAN+rVV10, in which O124–H125 parted already. No saddle was located for that, and the path covers only the way on from there.", "Another proposed path, which might be lower, came to nothing in DFT. It reacted in another way first.", "One of the potential's lowest adsorbed complexes reacted as DFT relaxed it, by this step or another, so there may be a way with no barrier, or a deeper well before the saddle."]}, "run_times": ["search for the step's paths with the learned potential PET-MAD and D3(BJ) (126 atoms): 3,568 s on 16 vCPUs (AMD EPYC).", "first guesses at the step's saddles with the learned potential PET-MAD and D3(BJ) (126 atoms): 357 s on 16 vCPUs (AMD EPYC).", "searches for saddles and their ends with a learned potential, and not DFT, 3 runs (126 atoms): 24 to 94 s each on one shared H100.", "turning groups about their bonds, with no energies: 4 s on 4 vCPUs (AMD EPYC).", "relaxations with a learned potential, and not DFT, 2 runs (126 atoms): 31 to 80 s each on one shared H100.", "checks of the proposed structures with the learned potential PET-MAD and D3(BJ), 2 runs (126 atoms): 24 to 351 s each on 8 vCPUs (AMD EPYC).", "r²SCAN+rVV10 relaxation in VASP, with the learned potential PET-MAD choosing the steps, 5 runs (123 to 126 atoms): 337 to 707 s each on 32 vCPUs (AMD EPYC, Intel Xeon).", "r²SCAN+rVV10 single point in VASP, after a rough start in RPBE, 7 runs (123 to 126 atoms): 212 to 308 s each on 32 vCPUs (AMD EPYC, Intel Xeon).", "r²SCAN+rVV10 relaxation of a molecule in VASP, with the learned potential PET-MAD choosing the steps (3 atoms): 92 s on 8 vCPUs (Intel Xeon).", "r²SCAN+rVV10 single point of a molecule in VASP, after a rough start in RPBE (3 atoms): 86 s on 8 vCPUs (Intel Xeon).", "r²SCAN+rVV10 search for saddles and their ends in VASP, with the learned potential PET-MAD choosing the steps (126 atoms): 12,279 s on 32 vCPUs (Intel Xeon).", "search for the lowest product with the learned potential PET-MAD and D3(BJ) (126 atoms): 445 s on 16 vCPUs (AMD EPYC).", "rev-vdW-DF2 single point in VASP, after a rough start in RPBE, 3 runs (123 to 126 atoms): 119 to 309 s each on 16 vCPUs (AMD EPYC).", "RPBE single point in VASP, after a rough start in RPBE, 3 runs (123 to 126 atoms): 150 to 293 s each on 16 vCPUs (AMD EPYC).", "HSE06-D3(BJ) single point in VASP, after a rough start in RPBE, 3 runs (123 to 126 atoms): 342 to 421 s each on 32 vCPUs (AMD EPYC, Intel Xeon).", "rev-vdW-DF2 single point of a molecule in VASP, after a rough start in RPBE (3 atoms): 31 s on 8 vCPUs (AMD EPYC).", "RPBE single point of a molecule in VASP, after a rough start in RPBE (3 atoms): 17 s on 8 vCPUs (AMD EPYC).", "HSE06-D3(BJ) single point of a molecule in VASP, after a rough start in RPBE (3 atoms): 25 s on 8 vCPUs (AMD EPYC).", "r²SCAN+rVV10 force constants by finite differences in VASP (3 atoms): 363 s on 8 vCPUs (AMD EPYC).", "r²SCAN+rVV10 force constants by finite differences in VASP, 2 runs (123 to 126 atoms): 1,897 to 5,346 s each on 32 vCPUs (AMD EPYC)."]}